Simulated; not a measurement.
{"formula": "LiSrInAs2", "space_group": "C2/m", "property": "effective masses", "method": {"name": "r²SCAN+rVV10 without spin–orbit coupling or phonons, as the bare bands' conductivity masses, averaged over each edge's carriers at 300 K", "program": "The DFT code and BoltzTraP2 26.3.1", "known_error": "In our tests against HSE06 with spin–orbit coupling, r²SCAN's mean masses were 8% off for the electrons of 12 semiconductors and 13% off for the holes of nine, which were mostly too light."}, "notes": ["A carrier's mass is the harmonic mean over directions.", "The distance to the next band is the least at one k-point, among the states within 0.1 eV of the edge.", "Spin–orbit coupling on its heavy atoms can change the masses markedly."], "caution": "The crystal's structure or ground state is in some doubt; see the notes after the results.", "values": {"electron_mass_mₑ": 0.12, "electron_masses_by_direction_mₑ": {"along b": 0.088, "at 3° from a": 0.13, "at 3° from the normal to the ab plane": 0.19}, "electron_density_of_states_mass_mₑ": 0.12, "effective_density_of_conduction_states_at_300_K_per_cm3": 1e+18, "conduction_bottom_at": "Γ", "distance_to_the_next_conduction_band_eV": 0.92, "hole_mass_mₑ": 0.31, "hole_masses_by_direction_mₑ": {"at 9° from [10−1]": 0.13, "at 22° from the normal to the ab plane": 0.64, "along b": 2.8}, "hole_density_of_states_mass_mₑ": 0.66, "effective_density_of_valence_states_at_300_K_per_cm3": 1.4e+19, "valence_top_at": "Γ", "distance_to_the_next_valence_band_eV": 0.24}, "structure": {"cell": {"a": 13.321, "b": 4.331, "c": 9.073, "beta": 98.43}, "sites": [["Li", "4i", 0.1761, 0, 0.0601], ["Sr", "4i", 0.1653, 0, 0.6813], ["In", "4i", 0.4388, 0, 0.8121], ["As", "4i", 0.1373, 0, 0.3386], ["As", "4i", 0.3685, 0, 0.0841]], "relaxed_in": "r²SCAN+rVV10", "starting_structure": "a calculated one from the Alexandria database"}, "ground_state": {"method": "r²SCAN+rVV10", "program": "dft", "energy_above_hull_meV_per_atom": 81, "magnetic_order": "none"}, "notes_on_the_results": {"notes": ["The remaining notes are on the crystal's structure and ground state.", "The crystal lies 81 meV per atom above another structure of this formula, one from our own calculations in space group P3m1.", "At its size, the gap in r²SCAN+rVV10 is typically 20 to 40% too narrow, by our tests, and can be under half the real one."]}, "run_times": {"this_property": ["r²SCAN+rVV10 single point with band energies, 6 runs (10 atoms, 108 k-points): from 11 s (bands at 58 k-points) to 25 s (bands at 320 k-points) on 16 vCPUs (Intel Xeon), summing to 1.8 min.", "BoltzTraP2, band interpolation and Boltzmann transport (10 atoms, 3 bands, 696 irreducible k-points): 22 s on 4 vCPUs (AMD EPYC).", "Together these used 29 vCPU-minutes."]}}